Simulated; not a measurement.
{"material": "amorphous Si₄₅B₃₂Al₂₃ oxide", "nominal_atomic_percent": {"Al": 8.44, "B": 11.74, "O": 63.3, "Si": 16.51}, "how_its_cells_were_made": "The learned potential PET-MAD-S 1.6 cooled 6 melts of about 99 atoms (starting temperature 3900 to 4500 K) at 110 to 120 K/ps, with its pressure corrected to DFT's, to 45% of their starting temperature, and then to 300 K in a few ps. VASP, in r²SCAN+rVV10 without spin, then relaxed each glass's atoms and volume at 0 K. Springs kept the hot anions from pairing. So fast a quench leaves more disorder than a real glass has, and the composition may really crystallise or unmix.", "cell": "Number 3 of 6. One cell's values scatter about the glass's.", "atoms_in_the_cell": {"Al": 8, "B": 12, "O": 62, "Si": 16}, "structure": {"method": "A learned potential's quench, last relaxed in r²SCAN+rVV10 by our DFT code.", "cubic_cell_side_angstrom": 10.848, "positions_angstrom": {"Al": [[10.49, 3.65, 4.69], [5.8, 7.63, 6.82], [6.7, 3.25, 7.1], [2.31, 0.18, 8.58], [1.71, 5.85, 4.98], [1.61, 9.11, 0.47], [6.23, 5.42, 5.4], [0.09, 6.91, 3.18]], "B": [[4.48, 8.87, 3.72], [7.9, 3.35, 1.24], [1.31, 2.91, 9.02], [10.53, 9.97, 7.62], [10.35, 3.28, 7.67], [6.24, 6.03, 2.68], [8.57, 10.37, 3.77], [1.64, 1.48, 4.35], [0.55, 7.07, 9.86], [9.5, 5.09, 1.79], [2.81, 7.51, 2.69], [8.96, 5.11, 6.6]], "O": [[5.34, 3.86, 6.1], [3.0, 1.51, 4.51], [0.88, 6.25, 0.06], [6.95, 7.52, 8.05], [2.4, 4.47, 1.2], [2.52, 8.14, 1.55], [4.1, 3.07, 10.52], [4.03, 7.65, 3.32], [0.85, 10.5, 1.4], [6.81, 2.58, 1.53], [8.08, 0.95, 9.69], [0.23, 8.65, 3.21], [4.36, 3.19, 2.3], [1.03, 0.29, 3.97], [5.93, 5.27, 3.73], [0.91, 10.51, 7.74], [9.69, 6.37, 2.15], [1.91, 1.75, 9.4], [9.36, 10.7, 7.81], [1.91, 6.66, 3.34], [9.06, 2.88, 4.21], [3.68, 4.19, 8.14], [5.1, 0.53, 5.69], [0.22, 6.54, 8.65], [0.63, 8.39, 10.1], [0.11, 5.33, 4.32], [5.18, 5.39, 9.85], [1.16, 6.96, 6.18], [10.59, 4.32, 1.4], [7.67, 2.08, 6.36], [10.62, 1.33, 10.61], [5.66, 5.78, 1.45], [5.68, 7.91, 10.4], [8.38, 9.03, 4.06], [0.83, 3.04, 7.73], [4.83, 9.0, 6.73], [7.62, 4.79, 6.48], [6.09, 3.2, 8.7], [9.47, 2.89, 8.61], [8.67, 3.06, 0.16], [8.01, 9.25, 9.63], [2.83, 4.76, 5.64], [9.53, 10.74, 2.88], [8.25, 4.5, 1.92], [9.42, 6.34, 6.67], [7.81, 0.45, 4.37], [0.95, 2.6, 4.62], [7.59, 6.53, 10.4], [10.31, 8.68, 7.22], [3.91, 0.24, 8.01], [0.99, 3.85, 9.93], [6.5, 2.72, 4.09], [6.59, 10.65, 7.82], [4.89, 6.14, 6.55], [7.07, 7.13, 2.76], [5.8, 9.12, 3.91], [6.82, 7.21, 5.37], [2.23, 1.88, 1.15], [9.91, 4.02, 6.54], [3.6, 9.88, 3.96], [5.13, 0.9, 3.0], [2.18, 10.5, 10.32]], "Si": [[5.72, 2.4, 2.72], [10.78, 7.16, 7.17], [7.98, 10.57, 8.65], [7.81, 2.02, 4.76], [0.99, 4.71, 0.45], [5.11, 10.54, 7.09], [9.26, 2.0, 9.99], [7.14, 7.9, 9.57], [1.33, 0.94, 0.18], [7.06, 8.12, 4.02], [0.22, 10.23, 2.93], [3.31, 3.13, 1.09], [4.24, 0.5, 4.31], [4.04, 4.71, 6.65], [4.8, 3.91, 9.34], [5.99, 6.35, 0.0]]}}, "density": {"method": "The volume that VASP's r²SCAN+rVV10 gave after the learned potential's quench.", "known_error": "It was 4% from the measured density (root mean square) in 45 oxide glasses and dense films.", "g_per_cm3": 2.32}, "thermal_conductivity": {"method": "Calculated by the harmonic theory of Allen and Feldman, in r²SCAN+rVV10 without spin, by our plane-wave PAW DFT code. That relaxed the cell's atoms again at its volume, to 0.003 eV/Å, and found its force constants by perturbation theory, at 500 eV and Γ. They were interpolated to 4×4×4 wavevectors, with the long-ranged forces of the Born charges. A mode's diffusivity sums its couplings to the others by the heat flux, and we gave that sum's delta function a Gaussian's standard deviation of 1.7 meV, which is four spacings of the lower half of the modes. The modes have Bose–Einstein statistics, and the structure is frozen at every temperature. Anharmonicity, the long free paths of sound waves, any electrons' heat and a film's interfaces are left out.", "known_error": "It usually reads low, and it failed its check on films. For about 55 bulk oxide glasses at room temperature, it gave a median 0.8 of the measured value, and 0.65 to 1.1 for eight in ten. About a quarter of those were measured as diffusivities, which we multiplied by our own heat capacities. For 19 oxide and nitride films the median was 0.8 too, but that range was 0.5 to 1.6, and it predicted the changes between one laboratory's films no better than assuming none. In–Zn and In–Ga–Zn oxides read 0.45 to 0.75, and no oxide of Hf or Zr could be checked. Other temperatures are nearly unchecked, and the cold values can be much lower still, as Si₃N₄'s was at 100 K.", "at_300_k_w_per_m_k": 0.812, "along_x_y_and_z_at_300_k_w_per_m_k": [0.921, 0.795, 0.721], "by_temperature_w_per_m_k": {"100 K": 0.396, "150 K": 0.551, "200 K": 0.663, "250 K": 0.747, "300 K": 0.812, "400 K": 0.904, "500 K": 0.965, "600 K": 1.01}}, "dielectric_response": {"method": "Perturbation theory in r²SCAN+rVV10 by our DFT code, on a shifted 2×2×2 mesh, with the ions' part from the harmonic modes at Γ. One soft mode can dominate that part in a cell.", "known_error": "These weren't themselves checked against measurements. In 356 oxide cells both constants were a median 2% above those of a method in VASP, whose static constant erred by about 25% against measured oxides. That one was 1.6 to 1.8 times too high for five of nine films with much La or Zr, and only 0.4 to 0.6 of the four highest measured constants, those of Nb₂O₅, SrTa₂O₆, LaLuO₃ and a bismuth borate.", "electronic_dielectric_constant": 2.3, "static_dielectric_constant": 4.38, "mean_born_charges_e": {"Al": 2.69, "B": 2.25, "O": -1.62, "Si": 3.24}}, "run_times": ["r²SCAN+rVV10 relaxation, perturbation theory with a field and Allen–Feldman sums in our DFT code (98 atoms): 415 s on 16 vCPUs (AMD EPYC)."]}